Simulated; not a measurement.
{"formula": "MgZnSe2", "space_group": "Pmn2_1", "property": "point defect", "of": {"defect": "F on Se's site", "site": ["Se", "2a", 0, 0.0958, 0.6168]}, "method": {"name": "HSE06 supercell at one k-point, with the atoms held where r²SCAN+rVV10 left them after a search in PBEsol, and corrected for its size", "program": "VASP 6.6.1, with our DFT code for the band gap and the permittivities, and pydefect 0.10.1 for the correction", "known_error": "Twenty donors' levels were 0.13 eV from measured ones on average, but the eight deeper than 0.1 eV were 0.3 off and the worst 1.2."}, "notes": ["Charges from +1 to −1 were calculated, in a supercell of 48 atoms whose images lie 9.8 Å apart. There, at one mean-value k-point, away from Γ, VASP relaxed 13 defect structures with PBEsol, and then, with r²SCAN+rVV10, the best at each charge that the defect held. A relaxation stops, often at its first step in the second functional, once it is predicted to gain under 4 meV more in the first or 8 meV in the second, and that gain is counted. One that runs out of steps may have up to 50 meV left. The size correction (after Kumagai and Oba) uses a static permittivity of 7.6 to 8.2 by axis. Of two sites it is on the one that is lowest at a charge of +1, by 0.78 eV in PBEsol. Its other charges were started only there, and on another site its levels may differ.", "Only the nearest neighbours are listed, so longer bonds may be left out.", "The remaining notes are on the crystal's structure and ground state.", "The gap in r²SCAN+rVV10 is typically 20 to 30% too narrow, by our tests."], "caution": "Some of these results are doubtful; see the notes after them.", "values": {"host_band_gap_eV": 3.01, "stable_charges": null, "transition_levels": [{"charges": "+1/-1", "above_valence_band_eV": null, "below_conduction_band_eV": null}]}, "structure": {"cell": {"a": 4.079, "b": 7.131, "c": 6.657}, "sites": [["Mg", "2a", 0, 0.0864, 0], ["Zn", "2a", 0, 0.4209, 0.499], ["Se", "2a", 0, 0.0958, 0.6168], ["Se", "2a", 0, 0.4262, 0.129]], "relaxed_in": "r²SCAN+rVV10", "starting_structure": "a calculated one from the Alexandria database"}, "ground_state": {"method": "r²SCAN+rVV10", "program": "our DFT code", "energy_above_hull_meV_per_atom": 27, "magnetic_order": "none"}, "notes_on_the_results": {"notes": ["VASP then ran HSE06 on four of the defect's structures and on the perfect cell, with the atoms held. Those are the states that were stable in r²SCAN or might become so, and the hybrid hasn't tested any other charge. The valence-band top is the perfect cell's highest level, moved by r²SCAN's step from its k-point to the true top, and the gap of 3.0 eV is HSE06's by our DFT code.", "As the Fermi level rises through the gap, the defect's charge seems to go from +1 to −1. (+1/−1) isn't settled: at a charge of 0, the study in r²SCAN, with self-interaction taken out, traps its electron, and the hybrid binds it less than that study does, and by under 0.6 eV if at all, on a structure from that study. Whatever that state's energy, the charges +1 and −1 cross 2.47 eV above the valence-band top and 0.54 eV below the conduction-band bottom, so the donor level is at least that deep. The charge of −1 may not be stable at all, since the state at a charge of 0 may lie lower.", "Counting from the valence-band top, the study from r²SCAN+rVV10's energies, in the same gap, has (+1/0) at 2.21 eV; (0/−1) unsettled at 2.46 eV. That study's energy at a charge of 0 isn't plain r²SCAN's, whose self-interaction tends to spread a carrier. The trapped electron's energy is taken from its orbital, as calculated in the same structure without that carrier. Not all of that study's levels are settled.", "At a charge of +1, it has 3 Mg at 2.09 Å, where Se had 1 Zn at 2.45 Å and 3 Mg at 2.54 Å (of which 1 Zn is now 3.84 Å away), and lies 0.7 Å off the site. At a charge of −1, it has 3 Mg at 1.97 to 2.10 Å, where Se had 1 Zn at 2.45 Å and 3 Mg at 2.54 Å (of which 1 Zn is now 3.15 Å away), and lies 1.4 Å off the site, and one Zn atom has moved 0.7 Å towards the defect's site.", "With self-interaction taken out, the study in r²SCAN traps an electron 0.80 eV from the conduction-band bottom, at a charge of 0. Methods can differ by half an eV or more on such a carrier, even on one structure.", "These further numbers aren't settled. A state at a charge of 0 isn't counted, since a carrier is bound less than in r²SCAN with its self-interaction taken out. If it is counted, then by HSE06's own states, at +1, 0 and −1, the metastable (+1/0) lies 0.43 eV below the conduction-band bottom.", "HSE06 often makes so wide a gap too narrow, by a few tenths of an eV or, in the widest, by over 2 eV, so levels may lie further from one edge or both than is given, and one just inside the true gap may be missed.", "Another form of this crystal is 3 meV per atom lower, so this one may be unstable to a distortion that this supercell can't hold."]}, "run_times": {"this_property": ["Our DFT code, r²SCAN single point, 2 runs (8 atoms): 9 s (54 k-points) and 15 s (192 k-points) on 4 vCPUs (AMD EPYC).", "Our DFT code, r²SCAN single point with band energies, 3 runs (8 atoms): from 8 s (54 k-points, bands at 4 k-points) to 15 s (108 k-points, bands at 4 k-points) on 4 vCPUs (AMD EPYC), summing to 37 s.", "Our DFT code, HSE06 single point (8 atoms, 54 k-points): 28 s on 16 vCPUs (AMD EPYC).", "Our DFT code, r²SCAN DFPT Γ-point phonons, permittivity and Born charges with their ground state (8 atoms, 90 k-points, further k-points of its own for the field's response): 63 s on 16 vCPUs (AMD EPYC).", "pydefect, finite-size charge corrections, 17 runs: 1 to 4 s each on 4 vCPUs (AMD EPYC), summing to 35 s.", "Its runs, timed or not, include those on the perfect crystal, and the semilocal search for the defect's structures."]}}